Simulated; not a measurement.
{"formula": "Ba2BiMgO6", "space_group": "Fm-3m", "property": "magnetocrystalline anisotropy and orbital moments", "method": {"name": "r²SCAN with spin–orbit coupling, by second variation with a local stand-in for r²SCAN's exchange–correlation kernel in the spins' response", "program": "dft", "known_error": "On 20 ferromagnetic metals in our tests, given their measured structures and orders, it had the measured easy direction for 15 and the anisotropy constant within a factor of two for 10, but another order can reverse its sign."}, "notes": ["These values belong to the calculated collinear order, which may well not be the real one, and another order would have others.", "The finest k-mesh has 343 points, with 89 empty bands and a smearing of 0.1 eV.", "By its cubic symmetry the crystal has no anisotropy of second order.", "The remaining notes are on the crystal's structure and ground state.", "r²SCAN can give a metal moments that are too large, or that the real one lacks, and can choose the wrong order."], "caution": "The crystal's structure or ground state is in some doubt; see the notes after the results.", "structure": {"cell": {"a": 8.344}, "sites": [["Ba", "8c", 0.25, 0.25, 0.25], ["Bi", "4a", 0, 0, 0], ["Mg", "4b", 0.5, 0.5, 0.5], ["O", "24e", 0.2503, 0, 0]], "relaxed_in": "r²SCAN", "starting_structure": "a calculated one from the Open Quantum Materials Database"}, "values": {"anisotropy_constant_MJ_per_m3": null}, "ground_state": {"method": "r²SCAN", "program": "dft", "energy_above_hull_meV_per_atom": 69, "magnetic_order": "ferromagnetic"}, "notes_on_the_results": {"notes": ["None of the figures below is given as a value, since it is an oxide or a halide that comes out as a metal, which is often false and then spoils the anisotropy.", "Spin–orbit coupling is added to the collinear state by second variation. In r²SCAN the spin moments within atomic spheres are O 0.17 μB. The net spin moment gives μ₀M = 0.08 T.", "Orbital moments within atomic spheres, in second variation, with the spins along a, and positive where parallel to the atom's spin: O 0.003 μB.", "The remaining notes are on the crystal's structure and ground state.", "The crystal's carriers and moments are those of holes in its anions' p bands. A functional without exact exchange spreads such holes too far, and so can a hybrid on the same symmetric structure. A real crystal would probably trap them, on single anions or in bonds between two, and not be a magnetic metal."]}, "run_times": {"this_property": ["r²SCAN single point with force-theorem magnetic anisotropy (10 atoms, 7×7×7 k-mesh, spin-polarised): 57 s on 4 vCPUs (Intel Xeon)."]}}